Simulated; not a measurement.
{"formula": "ScMn4Si2", "space_group": "Cmmm", "property": "relaxed structure and formation energy", "method": {"name": "r²SCAN", "program": "dft", "known_error": "On magnetic metals in our tests, it missed measured formation enthalpies by 0.08 eV per atom and volumes by 2% on average. Its competing phases and elements may have used any of our builds. Put on one zero, their energies agreed within 0.13 meV per atom in nine of ten, but about one magnetic run in fifty ended in another state."}, "notes": ["A learned potential took the relaxation's first steps, and DFT finished it. No distortion of lower symmetry was looked for, except any that an order of spins or orbitals brings, so the crystal may be unstable against one.", "The hull is built from a list of measured and predicted phases of these elements, in the same method. Most of those were relaxed by a learned potential and then loosely by DFT, which in a few left the potential's cell as it was.", "In our tests the cohesive energies of 22 transition metals missed by 0.4 eV per atom on average, and a compound carries its elements' errors in proportion.", "The states at the Fermi level are averaged over about 0.1 eV.", "A label such as Mn1 counts that element's sites, in the structure's order.", "The formation energy is relative to hcp Sc (ferromagnetic in r²SCAN, unlike the real metal; the moments lower that metal by about 40 meV per Sc atom), antiferromagnetic δ-Mn (lower in r²SCAN than its usual form) and diamond Si.", "r²SCAN can give a metal moments that are too large, or that the real one lacks, and can choose the wrong order.", "r²SCAN's large moments on Mn made several metals' volumes over 5% too large in our tests."], "structure": {"cell": {"a": 3.736, "b": 14.125, "c": 3.874}, "sites": [["Sc", "2a", 0, 0, 0], ["Mn", "4i", 0, 0.3156, 0], ["Mn", "4j", 0, 0.1868, 0.5], ["Si", "4j", 0, 0.4181, 0.5]], "relaxed_in": "r²SCAN", "before_relaxation": {"source": "a guess, made by putting other elements into a structure that a learned potential had relaxed, and scaling its cell", "space_group": "Cmmm", "cell": {"a": 3.845, "b": 12.972, "c": 3.824}, "sites": [["Sc", "2a", 0, 0, 0], ["Mn", "4i", 0, 0.2986, 0], ["Mn", "4j", 0, 0.2004, 0.5], ["Si", "4j", 0, 0.4049, 0.5]]}}, "values": {"formation_energy_eV_per_atom": -0.372, "energy_above_hull_meV_per_atom": 81, "cohesive_energy_eV_per_atom": 4.13, "band_gap_eV": 0.0, "states_at_fermi_level_per_eV_per_atom": 0.35, "unenhanced_sommerfeld_coefficient_mJ_per_K2_per_mol_of_atoms": 0.82, "density_g_per_cm3": 5.21, "volume_Å3_per_atom": 14.6, "magnetic_order": "antiferromagnetic", "kind_of_order_is_decided_in_this_method": true, "net_moment_μB_per_formula_unit": 0.0, "dimensions_of_bonding": 3, "is_polar": false, "nearest_neighbours_Å": {"Si–Si": 2.31, "Mn–Si": 2.38, "Sc–Si": 2.93}, "neighbours": {"Sc": "8 Si at 2.93 Å and 8 Mn (4 at 3.21 and 4 at 3.27 Å)", "Mn1": "2 Si at 2.42 Å, 8 Mn (2 at 2.63, 2 at 2.66 and 4 at 2.69 Å) and 2 Sc at 3.21 Å [cuboctahedron]", "Mn2": "2 Si at 2.38 Å, 8 Mn (2 at 2.58, 2 at 2.66 and 4 at 2.69 Å) and 2 Sc at 3.27 Å [1 more Si at 3.27 Å]", "Si": "1 Si at 2.31 Å, 4 Mn (2 at 2.38 and 2 at 2.42 Å) and 4 Sc at 2.93 Å"}, "shortest_distances_of_other_pairs_Å": {"Sc–Sc": 3.74}, "lowest_mixture_of_other_formulas": [{"formula": "Mn3Si", "space_group": "I4/mmm", "share_of_atoms": 0.571, "formation_energy_eV_per_atom": -0.283, "structure_is_from": "our own calculations"}, {"formula": "ScMnSi", "space_group": "Pnma", "share_of_atoms": 0.429, "formation_energy_eV_per_atom": -0.679, "structure_is_by_analogy": true}], "energy_above_that_mixture_meV_per_atom": 81}, "notes_on_the_results": {"notes": ["Another structure of this formula, one built by analogy with a form of ScFe₄Si₂, in space group P4_2/mnm, lies 47 meV per atom below the crystal. That structure has a formation energy of −0.419 eV per atom and 14.5 Å³ per atom, and is listed with 14 atoms in its primitive cell. On its own mesh of k-points, that structure's gap is zero in r²SCAN."]}, "run_times": {"relaxation_and_ground_state": ["The learned potential PET-OMat, first guess at the structure, which DFT may not use (7 atoms): 14 s on 4 vCPUs (Intel Xeon).", "r²SCAN single point, 3 runs (7 atoms, spin-polarised): from 89 s (100 k-points) to 6.9 min (450 k-points, light settings) on 4 vCPUs (Intel Xeon), summing to 15 min.", "r²SCAN relaxation, 6 runs (spin-polarised): from 10 s (7 atoms, 384 k-points, 3 steps) to 48 s (7 atoms, 400 k-points, 13 steps) on 16 vCPUs (Intel Xeon), summing to 3.1 min.", "r²SCAN single point, 16 runs (7 atoms, spin-polarised, light settings): from 10 s (480 k-points) to 1.7 min (450 k-points) on 4 vCPUs (Intel Xeon), summing to 10 min.", "r²SCAN single point, 25 runs (spin-polarised): from 6 s (7 atoms, 1,080 k-points) to 41 s (14 atoms, 270 k-points, light settings) on 16 vCPUs, summing to 7.5 min.", "r²SCAN single point with band energies (14 atoms, 540 k-points, bands at 226 k-points, spin-polarised): 26 s on 16 vCPUs (Intel Xeon).", "Together these used 4.6 vCPU-hours."]}}